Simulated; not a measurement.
{"material": "rutile TiO₂ with 2 Al for Ti and 1 O vacancy in 8 formula units, in the lowest arrangement found, as a (101) film strained 50% of the way to the lattice of MoO₂", "wanted": "its permittivity, soft modes and gap, as a capacitor's dielectric", "series": ["rutile TiO₂ with n times 2 Al for Ti and 1 O vacancy, in the lowest arrangement found, as a (101) film strained 50% of the way to the lattice of MoO₂: the share changes", "rutile TiO₂ with 2 Al for Ti and 1 O vacancy in 8 formula units, in the lowest arrangement found, as a (hkl) film strained 50% of the way to the lattice of MoO₂: the film's plane changes", "rutile TiO₂ with 2 Al for Ti and 1 O vacancy in 8 formula units, in the lowest arrangement found, as a (101) film strained 50% of the way to the lattice of an electrode: the electrode changes", "rutile TiO₂ with 2 Al for Ti and 1 O vacancy in 8 formula units, in the lowest arrangement found, as a (101) film strained towards the lattice of MoO₂: the share of the misfit changes"], "method": "Plane-wave PAW DFT in VASP 6.6.1 (a patched build, r10), at 0 K and without spin, in a neutral periodic cell, Ti₆Al₂O₁₅. It has a cutoff of 600 eV, mostly the GW potentials, a correction for Pulay stress, and 16 k-points, moved a quarter of a step off Γ. The learned potential PET-MAD relaxed all 16 distinct arrangements of the added and missing atoms, and the film keeps the stress-free cell's. It then searched for distortions from 33 shaken starts, and PBEsol relaxed its lowest minimum. The arrangements had two searches, of which the second and longer favoured symmetric ones, and replaced the first only if PBEsol put it 3 meV per formula unit lower. As the cell repeats, its added Al atoms form endless sheets of sites under 4.7 Å apart. Each functional relaxed the atoms and the lattice itself, and went on downhill wherever a vibration at Γ was unstable, alone or with a strain, whose stiffness was taken from the learned potential. So only distortions with this cell's period were tried. The film is a bulk cell with no surfaces, which can stretch and shear out of its plane. Its strain is counted from the stress-free cell's lattice in the same functional, with the shear that its dopants' order gives it, and is positive in tension. The electrode gives only its lattice, which is relaxed in that functional without spin, in a cell that lets its Mo atoms pair. The misfit is between the two crystals' lattices, each averaged to its ideal phase's symmetry. Force constants are by central differences: along all 66 directions in PBEsol, and along the soft and polar ones (9 in r²SCAN+rVV10 and 9 in the LDA) in the others, with PBEsol's between the rest. Optical permittivities and Born charges are by perturbation theory, which VASP doesn't have for meta-GGAs. So each permittivity that is labelled r²SCAN+rVV10 has that functional's structure and forces, but PBEsol's optical part and Born charges on that structure. For fields of 1 MV/cm, the atoms are relaxed at fixed strain under the field's forces on their zero-field Born charges, with the symmetry that the field leaves. Gaps are on a finer mesh through Γ. A hybrid's is for the r²SCAN+rVV10 structure, as PBEsol's gap there plus the hybrid's change from it on a coarse mesh. The dielectric-dependent hybrid is PBE0 with its share of exact exchange set to 1 over PBEsol's mean optical permittivity there.", "definitions": "Permittivities are relative and at fixed strain, for one domain with classical ions at 0 K, and have no part from moving walls, hopping defects or carriers. a, b and c are the conventional axes of the ideal rutile structure, as this cell deforms them. Where it shears them, values along a, b and c are along the three perpendicular directions that lie nearest to them. A mean is a third of the trace. A numerical range is for every force constant being 0.1 eV/Å² stiffer or softer, and a permittivity is given as over a value where a direction that carries a dipole is too flat to resolve. The permittivity between two fields is the change in electric displacement over the change in field, each applied to the relaxed cell. An axis's soft mode is the lowest transverse vibration that gives at least a tenth of the ions' permittivity along it, or else the one that gives most. Where several give about a tenth, a slight change in the forces can change which that is. Even with no strain, a film's plane can split equal vibrations, and so their share. A negative frequency is an imaginary one. A polar distortion is one that allows a polarisation which the ions on their ideal sites wouldn't, and may be only a dopant's off-centring. Shifts are from the nearest ideal sites, less the anions' mean shift. Their polarisation has no part from the electrons, and includes that of the atoms that move around a dopant or vacancy, which isn't ferroelectricity. Space groups hold within 0.012 Å, and coordinations are Hoppe's effective ones. A cell's framework is the bonds of the cations on Ti's sites, up to 1.3 times each one's mean length. The cell counts as its phase while it keeps most of the ideal framework's bonds, gains few others, and keeps roughly its shape, so it may be tilted, distorted, or rebuilt around a dopant.", "known_errors": ["Against measurements, where the first method is judged by marks that were set beforehand. In these checks alone, a cell with any polar distortion counts as having a 1/ε of 0, since none of the measured crystals is ferroelectric.", "1/ε of rutile, anatase, SnO₂ and GeO₂ at room temperature, in r²SCAN+rVV10, PBEsol and the LDA: 7 values are off by a mean 27%, 31% and 21%, or with signs −23%, −31% and −19% (mark 20%). That misses.", "1/ε of rutile, titanates and BaZrO₃ under 50 K, in r²SCAN+rVV10, PBEsol and the LDA: 6 values are off by a mean 32%, 49% and 31%, or with signs −27%, −49% and −2.7% (mark 20%). That misses.", "1/ε between undoped oxides or their axes, in r²SCAN+rVV10, PBEsol and the LDA: 20 changes are off by 23%, 24% and 26% of their mean size (mark 50%); the sign is right in 20, 20 and 20 of 20 (mark 80%). That passes. Scored again afterwards, with each polar cell's own permittivity: 20 changes are off by 24%, 26% and 26% of their mean size; the sign is right in 20, 19 and 20 of 20.", "1/ε with doping or alloying, in rutile, perovskites and MgO, where Al in rutile has only a sign, in r²SCAN+rVV10, PBEsol and the LDA: 7 changes are off by 132%, 122% and 136% of their mean size (mark 50%); the sign is right in 8, 5 and 7 of 10 (mark 80%). That misses. Scored again afterwards, with each polar cell's own permittivity: 7 changes are off by 62%, 72% and 63% of their mean size; the sign is right in 8, 6 and 7 of 10.", "Anatase's soft mode under strain, with no measurement on strained rutile, in r²SCAN+rVV10, PBEsol and the LDA: 3 changes are off by 113%, 121% and 62% of their mean size (mark 50%); the sign is right in 3, 3 and 3 of 3 (mark 100%). That misses.", "SrTiO₃'s permittivity between ±1 MV/cm at room temperature, from a fit that is probably extrapolated, and which of two directions in rutile a field lowers more, in r²SCAN+rVV10, PBEsol and the LDA: 1 value is off by 39%, 54% and 17%, or with signs 39%, 54% and 17% (mark 30%); the sign is right in 1, 1 and 1 of 1 (mark 100%). That misses.", "Undoped oxides' soft modes at room temperature, in r²SCAN+rVV10, PBEsol and the LDA: 11 values are off by a mean 17%, 27% and 15%, or with signs −14%, −27% and −9% (mark 15%). That misses.", "Lattice constants from rutile to RuO₂, IrO₂ and SnO₂, in r²SCAN+rVV10, PBEsol and the LDA: 6 changes are off by 10%, 17% and 16% of their mean size (mark 20%); the sign is right in 6, 6 and 6 of 6 (mark 100%). That passes.", "Undoped oxides' lattice constants at room temperature, in r²SCAN+rVV10, PBEsol and the LDA: 12 values are off by a mean 0.2%, 0.3% and 1.2%, or with signs −0.2%, −0.3% and −1.2% (mark 0.5%). That passes.", "Undoped oxides' optical permittivity, which for the first method is PBEsol's on its structure, in r²SCAN+rVV10, PBEsol and the LDA: 7 values are off by a mean 15%, 16% and 15%, or with signs 15%, 16% and 15% (mark 10%). That misses.", "Undoped oxides' gaps, mostly optical ones, in HSE06, the dielectric-dependent hybrid, r²SCAN+rVV10, PBEsol and the LDA: 18 values are off by a mean 8%, 6%, 29%, 42% and 40%, or with signs −2.6%, 3.0%, −29%, −42% and −40% (mark 10%); 11 changes are off by 38%, 20%, 38%, 48% and 43% of their mean size (mark 50%); the sign is right in 10, 11, 10, 9 and 10 of 11 (mark 80%). That passes.", "Undoped rutile TiO₂ is much too soft here. Its permittivity in r²SCAN+rVV10 is about 270 along a and 440 along c, against a measured 90 and 167 at room temperature, and 115 and 251 at 4 K (Samara and Peercy). So it probably turns polar too readily with strain or dopants. In PBEsol even the stress-free crystal distorts, by its vibration at (½, ½, ¼), which the real one doesn't.", "A ferroelectric cell's permittivity is that of one frozen domain. So a dopant or strain that makes it more polar can lower it here, and yet raise it at room temperature, by bringing the Curie point nearer. No such permittivity has a check against measurements.", "A finer k-mesh moved a soft mode's force constant by up to 0.1 eV/Å² in rutile, anatase and SrTiO₃, which is about 3% of a permittivity of 100, and 30% of one of 1,000. Equivalent axes can differ by as much. Four cases were repeated whole on finer meshes, which moved their gaps by under 1%.", "In the first 63 repeats in Quantum ESPRESSO, with other potentials, PBEsol's 1/ε differed by a median 3%. Soft crystals differed more: KTaO₃'s permittivity was about 330 here and 2,500 there, and BaO's 109 and 75.", "A doped cell is one arrangement, and not an average over them. So the arrangement, and the cell's shape, can decide the sign of a change, and of a trend with the share.", "The learned potential slightly favours polar forms. Of the first 135 cells that were searched again from another seed, two ended lower, by 1 and 4 meV per formula unit. "], "doubts": ["Some of these results are doubtful; see the notes after them."], "static_permittivity_normal_to_the_film": {"r²SCAN+rVV10": 62.0, "PBEsol": 71.6, "LDA": 61.8}, "static_permittivity_along_a_b_c": {"r²SCAN+rVV10": [26.9, 29.1, 79.4], "PBEsol": [27.4, 29.7, 92.1], "LDA": [27.4, 29.5, 79.8]}, "mean_static_permittivity": {"r²SCAN+rVV10": 45.1, "PBEsol": 49.7, "LDA": 45.6}, "principal_static_permittivities": {"r²SCAN+rVV10": [22.7, 32.0, 80.7], "PBEsol": [22.2, 33.4, 93.5], "LDA": [25.1, 30.8, 80.8]}, "optical_permittivity_along_a_b_c": {"PBEsol on the r²SCAN+rVV10 structure": [5.29, 5.42, 6.44], "PBEsol": [5.24, 5.37, 6.39], "LDA": [5.37, 5.5, 6.49]}, "normal to the film": {"static_permittivity's_numerical_range": {"r²SCAN+rVV10": [60.4, 63.8], "PBEsol": [69.2, 74.1], "LDA": [60.3, 63.5]}, "permittivity_between_fields_of_±1_MV_per_cm": {"r²SCAN+rVV10": 61.4, "PBEsol": 70.1, "LDA": 60.6}, "polarisation_gained_in_each_field_uC_per_cm2": {"r²SCAN+rVV10": [5.24, 5.46], "PBEsol": [5.87, 6.36], "LDA": [5.2, 5.35]}, "energy_stored_in_each_field_J_per_cm3": {"r²SCAN+rVV10": [2.58, 2.72], "PBEsol": [2.86, 3.17], "LDA": [2.55, 2.64]}}, "soft_mode_along_a_b_c_per_cm": {"r²SCAN+rVV10": [247, 252, 131], "PBEsol": [239, 239, 124], "LDA": [278, 248, 132]}, "its_share_of_the_ions'_permittivity": {"r²SCAN+rVV10": [0.11, 0.11, 0.6], "PBEsol": [0.11, 0.1, 0.67], "LDA": [0.22, 0.13, 0.51]}, "the_cell's_lowest_and_highest_optical_vibration_per_cm": {"PBEsol": [86, 838]}, "gap_eV": {"r²SCAN+rVV10": 2.56, "PBEsol": 2.18, "LDA": 2.13, "HSE06": 3.78, "dielectric-dependent hybrid": 3.82}, "dielectric-dependent_hybrid's_share_of_exact_exchange": 0.175, "space_group": {"r²SCAN+rVV10": "P1, whose arrangement is itself polar", "PBEsol": "P1, whose arrangement is itself polar", "LDA": "P1, whose arrangement is itself polar"}, "a_b_c_A": {"r²SCAN+rVV10": [4.563, 4.692, 2.933], "PBEsol": [4.577, 4.698, 2.927], "LDA": [4.529, 4.66, 2.907]}, "angles_deg": {"r²SCAN+rVV10": [89.3, 91.3, 88.1], "PBEsol": [89.3, 91.2, 87.8], "LDA": [89.4, 91.5, 88.1]}, "volume_per_formula_unit_A3": {"r²SCAN+rVV10": 31.37, "PBEsol": 31.44, "LDA": 30.64}, "mean_polar_shift_of_Ti_along_a_b_c_A": {"r²SCAN+rVV10": [-0.056, -0.057, 0.042], "PBEsol": [-0.06, -0.061, 0.046], "LDA": [-0.049, -0.051, 0.042]}, "polarisation_of_the_ions'_shifts_by_formal_charges_uC_per_cm2": {"r²SCAN+rVV10": 16.1, "PBEsol": 17.1, "LDA": 15.0}, "as_a_film": {"normal_along_a_b_c": [0.54, -0.01, 0.84], "electrode's_a_c_A": {"r²SCAN+rVV10": [4.848, 2.781], "PBEsol": [4.846, 2.773], "LDA": [4.814, 2.758]}, "strain_of_a_c_that_sets_the_plane_percent": {"r²SCAN+rVV10": [3.47, -2.93], "PBEsol": [3.27, -2.96], "LDA": [3.45, -2.89]}, "mean_stress_in_the_plane_GPa": {"r²SCAN+rVV10": 7.3, "PBEsol": 6.2, "LDA": 7.4}, "energy_over_the_stress-free_cell_meV_per_formula_unit": {"r²SCAN+rVV10": 37.7, "PBEsol": 30.1, "LDA": 37.0}}, "what_explains_them_in_r²SCAN+rVV10": {"by_element": {"Al": {"mean_bond_A": 1.889, "shortest_bond_A": 1.78, "coordination": 5.4, "largest_shift_A": 0.28, "mean_PBEsol_born_charge_along_a_b_c_e": [3.39, 3.5, 3.54]}, "Ti": {"mean_bond_A": 1.932, "shortest_bond_A": 1.747, "coordination": 5.2, "largest_shift_A": 0.46, "mean_PBEsol_born_charge_along_a_b_c_e": [4.86, 5.01, 6.33]}, "O": {"largest_shift_A": 0.29, "mean_PBEsol_born_charge_along_a_b_c_e": [-2.39, -2.47, -3.01]}}, "framework's_bonds": {"ideal": 45, "lost": 0, "new": 0}, "cations_on_the_sites_beside_each_anion_vacancy": ["Al Ti Ti"], "valence_edge": {"over_the_mean_potential_at_the_oxygen_cores_eV": 122.63, "elements'_shares": {"O": 0.97}}, "conduction_edge": {"over_the_mean_potential_at_the_oxygen_cores_eV": 125.19, "elements'_shares": {"Ti": 0.89, "O": 0.09}}}, "changes": {"from": "rutile TiO₂ with 2 Al for Ti and 1 O vacancy in 8 formula units, in the lowest arrangement found, as a (101) film at 0% biaxial strain", "1000 over the static permittivity normal to the film": {"r²SCAN+rVV10": -0.9, "PBEsol": -0.9, "LDA": -0.9, "methods_agree_on_the_sign": "yes"}, "1000 over the mean static permittivity": {"r²SCAN+rVV10": -1.6, "PBEsol": -2.0, "LDA": -1.2, "methods_agree_on_the_sign": "yes"}, "the permittivity between fields of ±1 MV/cm normal to the film": {"r²SCAN+rVV10": 3.3, "PBEsol": 4.3, "LDA": 2.6, "methods_agree_on_the_sign": "yes"}, "the gap, in eV": {"r²SCAN+rVV10": -0.01, "PBEsol": 0.01, "LDA": -0.01, "HSE06": -0.02, "dielectric-dependent hybrid": 0.04, "methods_agree_on_the_sign": "too close to tell"}}, "r²SCAN+rVV10_structure": {"cell_A": [[4.632, 4.777, 0.099], [4.492, -4.605, 0.063], [-4.324, -0.14, -5.942]], "fractional_positions": {"Al": "0.3705 0.8676 0.7351; 0.8736 0.3940 0.7899", "Ti": "0.1032 0.6295 0.2621; 0.3267 0.2533 0.5060; 0.5809 0.1022 0.2025; 0.9793 0.9975 0.9970; 0.7307 0.7534 0.5032; 0.4641 0.4958 0.9913", "O": "0.3716 0.1755 0.7412; 0.3790 0.5642 0.7380; 0.0609 0.7488 0.5070; 0.4518 0.7568 0.5050; 0.1354 0.3199 0.2602; 0.1375 0.9408 0.2622; 0.1864 0.4970 0.9880; 0.8833 0.0801 0.7533; 0.8752 0.6788 0.7587; 0.6071 0.2530 0.5124; 0.6208 0.4270 0.2525; 0.2965 0.9866 0.9800; 0.6868 0.9996 0.9900; 0.6258 0.8243 0.2478; 0.8078 0.5043 0.0166"}}, "notes_on_the_results": {"doubts": ["Since the film keeps the shear of its dopants' order, lengths in its plane differ by up to 1.3% in r²SCAN+rVV10 from those of an unsheared film on that electrode, whose permittivity could differ by tens of percent.", "In r²SCAN+rVV10 and PBEsol the cell is polar, so its permittivity may be a frozen ferroelectric's, and far from that at room temperature."]}, "run_times": ["a search with the learned potential PET-MAD, 3 runs (12 to 23 atoms): 35 to 105 s each on 16 vCPUs (AMD EPYC, Intel Xeon).", "a search with the learned potential PET-MAD (23 atoms): 110 s on 32 vCPUs (Intel Xeon).", "PBEsol relaxation in VASP, 10 runs (12 to 23 atoms): 138 to 337 s each on 16 vCPUs (AMD EPYC, Intel Xeon).", "PBEsol forces on displaced atoms in VASP, 16 runs (23 atoms): 588 to 1,400 s each on 16 vCPUs (AMD EPYC, Intel Xeon).", "r²SCAN+rVV10 relaxation in VASP, 3 runs (12 to 23 atoms): 631 to 969 s each on 16 vCPUs (AMD EPYC).", "PBEsol permittivity and Born charges by perturbation theory in VASP, 3 runs (23 atoms): 877 to 1,410 s each on 16 vCPUs (AMD EPYC).", "r²SCAN+rVV10 forces on displaced atoms in VASP, 11 runs (23 atoms): 338 to 1,315 s each on 16 vCPUs (AMD EPYC).", "r²SCAN+rVV10 relaxation under constant forces in VASP, 2 runs (23 atoms): 972 to 1,135 s each on 16 vCPUs (AMD EPYC).", "r²SCAN+rVV10 levels on a fine mesh in VASP (23 atoms): 420 s on 16 vCPUs (AMD EPYC).", "PBEsol relaxation under constant forces in VASP, 2 runs (23 atoms): 291 to 308 s each on 16 vCPUs (AMD EPYC).", "PBEsol levels on a fine mesh in VASP, 3 runs (23 atoms): 169 to 267 s each on 16 vCPUs (AMD EPYC).", "LDA relaxation in VASP, 3 runs (12 to 23 atoms): 167 to 377 s each on 16 vCPUs (AMD EPYC, Intel Xeon).", "LDA forces on displaced atoms in VASP, 5 runs (23 atoms): 116 to 824 s each on 16 vCPUs (AMD EPYC).", "LDA permittivity and Born charges by perturbation theory in VASP (23 atoms): 671 s on 16 vCPUs (AMD EPYC).", "LDA relaxation under constant forces in VASP, 2 runs (23 atoms): 187 to 217 s each on 16 vCPUs (AMD EPYC).", "LDA levels on a fine mesh in VASP (23 atoms): 290 s on 16 vCPUs (AMD EPYC).", "HSE06 single point in VASP, 2 runs (23 atoms): 455 s each on 32 vCPUs (AMD EPYC).", "dielectric-dependent hybrid single point in VASP (23 atoms): 480 s on 32 vCPUs (AMD EPYC)."]}